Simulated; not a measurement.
{"formula": "KBaNpS4", "space_group": "I4mm", "property": "refractive index and optical absorption", "method": {"name": "r²SCAN+rVV10 by independent particles, moved to HSE06's gap, without excitons, local fields, phonons or spin–orbit coupling", "program": "dft", "known_error": "In our test on PbTe, whose gap spin–orbit coupling nearly closes, this method falsely made it a solar cell of 28% efficiency."}, "notes": ["Spin–orbit coupling, which is left out, splits a partly filled f shell, and may change the gap and this spectrum markedly.", "The onsets share the error of HSE06's gap. We have no test on such magnets, and in our tests on four magnetic dioxides of actinides HSE06 missed the measured gap by 0.3 eV on average.", "The remaining notes are on the crystal's structure and ground state.", "A partly filled 5f shell has several states in r²SCAN, and a calculation can end in one that is up to 0.1 eV per atom above the lowest, with another gap and another ranking of the magnetic orders.", "The ground state's moments on neptunium are the spins alone, without the orbital moments that spin–orbit coupling brings. The real moments on neptunium, and their order, may be quite different, or they may vanish.", "r²SCAN puts the filled 5f levels of neptunium too high and the empty ones too low, so the real gap may be much wider than r²SCAN's.", "The ground state's two gaps alone don't show whether spin–orbit coupling has inverted the bands.", "With spin–orbit coupling a gap in r²SCAN+rVV10 is usually too narrow, unless the bands are inverted, so it needn't be nearer the real one than the gap without.", "r²SCAN+rVV10 can choose the wrong magnetic order, or give one to a crystal that really has none."], "caution": "Some of these results are doubtful; see the notes after them.", "values": {"refractive_index_at_long_wavelengths": 2.51, "electronic_permittivity": 6.3, "refractive_index_at_589_nm": 2.81, "refractive_index_at_589_nm_by_polarisation": {"across c": 2.87, "along c": 2.7}, "birefringence_at_long_wavelengths": 0.118, "birefringence_at_589_nm": 0.391, "abbe_number": null, "onset_of_direct_absorption_at_1_per_μm_eV": 1.56, "onset_above_band_gap_eV": 0.04, "onset_of_direct_absorption_at_10_per_μm_eV": 1.71, "direct_absorption_at_589_nm_per_μm": 18, "efficiency_of_an_ideal_solar_cell_0.5_μm_thick_by_direct_absorption_percent": 30.5}, "structure": {"cell": {"a": 5.185, "c": 15.522}, "sites": [["K", "2a", 0, 0, 0], ["Ba", "2a", 0, 0, 0.276], ["Np", "2a", 0, 0, 0.6364], ["S", "2a", 0, 0, 0.476], ["S", "2a", 0, 0, 0.8], ["S", "4b", 0, 0.5, 0.1435]], "relaxed_in": "r²SCAN+rVV10", "starting_structure": "a calculated one from the Alexandria database"}, "ground_state": {"method": "r²SCAN+rVV10", "program": "dft", "energy_above_hull_meV_per_atom": 112, "magnetic_order": "antiferromagnetic", "kind_of_order_is_decided_in_this_method": false}, "notes_on_the_results": {"notes": ["Spin–orbit coupling takes much of r²SCAN+rVV10's gap, so this spectrum, which lacks it, may be far from the real one.", "Every transition is moved up by 0.56 eV, which makes the least direct gap 1.51 eV, as in HSE06. That is also its band gap.", "The transition across r²SCAN+rVV10's least direct gap is forbidden or nearly so: its Kane energy 2|p|²/m is under 0.01 eV. The first transition at that point whose mean Kane energy is 1 eV or more lies 2.81 eV higher.", "The polarisations' onsets lie close together: their spread, from where one reaches 1 per μm to where all do, is 0.04 eV.", "Up to 9 eV, the mean ε₂, smoothed by 0.1 eV, has peaks of 4.1 at 2.2 eV, 5.7 at 4.3 eV and 5.7 at 5.6 eV.", "Light of 589 nm lies above the direct gap, so the index there is the real part of a complex one, which we haven't tested and which can change fast with the wavelength. The mean index doesn't rise from 656 nm to 486, where it is 2.52 and 2.35, so it has no Abbe number.", "Sunlight (AM1.5G) offers 28.6 mA/cm² above the band gap of 1.51 eV, of which a film 500 nm thick on a mirror, with no reflection at its front, absorbs 27.3. With only the radiative loss of a perfect absorber with that gap, a film's efficiency would be 30.5%.", "In a magnet one shift for all transitions is crude, and those within an ion's own shell, which colour many such crystals, are missing. Its magnetic order, with its orbitals, has less symmetry than the given structure, and so adds to any difference between polarisations. Domains, or warmth, would average that part out. With Np, spin–orbit coupling could lower the edge by anything from almost nothing to about 1.2 eV, and no value from this spectrum is corrected for that. If p, d or f levels of Np form a band edge, spin–orbit coupling mixes them, which can brighten a weak or forbidden transition, though not one that parity forbids. r²SCAN+rVV10 misplaces the f levels of Np, so the transitions from or to them are unreliable.", "The order of its spins splits polarisations that the given structure makes alike, so the spread of the onsets is unsure, and the birefringence may owe something to that order.", "The remaining notes are on the crystal's structure and ground state.", "The magnetic order is undecided, since the states that were compared may fill their orbitals differently.", "In its magnetic order, a distortion strains the crystal by up to 0.5% and shifts atoms by up to 0.02 Å, which is averaged out in the structure that is given."]}, "run_times": {"this_property": ["HSE06 single point with band energies, 2 runs (14 atoms, 24 k-points, bands at 4 k-points, spin-polarised): 5.8 to 17 min each on 16 vCPUs (AMD EPYC).", "PBEsol+U single point, 3 runs (14 atoms, 9 k-points, spin-polarised): 14 to 61 s each on 4 vCPUs (Intel Xeon), summing to 1.7 min.", "PBEsol+U search for the lowest filling of the orbitals (14 atoms, 9 k-points, spin-polarised, light settings): 2.5 min on 4 vCPUs (Intel Xeon).", "r²SCAN+rVV10 single point with independent-particle optics, 2 runs (14 atoms, 108 k-points, spin-polarised): 2.7 min (1 k-point for the optics, 57 empty bands) and 20 min (108 empty bands, k·p interpolation between the k-points) on 16 vCPUs (Intel Xeon).", "Together these used 12 vCPU-hours."]}}